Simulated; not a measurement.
{"formula": "Ba3Ge4Si2", "space_group": "C2/m", "property": "relaxed structure and formation energy", "method": {"name": "r²SCAN", "program": "dft", "known_error": "On alloys and other crystals with few anions or none in our tests, it missed measured formation enthalpies by 0.05 eV per atom and volumes by 1.5% on average. Its competing phases and elements may have used any of our builds. Put on one zero, their energies agreed within 0.13 meV per atom in nine of ten, but about one magnetic run in fifty ended in another state."}, "notes": ["A learned potential took the relaxation's first steps, and DFT finished it. No distortion of lower symmetry was looked for, except any that an order of spins or orbitals brings, so the crystal may be unstable against one.", "The hull is built from a list of measured and predicted phases of these elements, in the same method. Most of those were relaxed by a learned potential and then loosely by DFT, which in a few left the potential's cell as it was.", "The states at the Fermi level are averaged over about 0.1 eV.", "A label such as Ba1 counts that element's sites, in the structure's order.", "The formation energy is relative to bcc Ba, diamond Ge and diamond Si.", "Our list of phases has no other structure of this formula, so none was compared."], "structure": {"cell": {"a": 13.228, "b": 4.063, "c": 9.538, "beta": 98.83}, "sites": [["Ba", "2a", 0, 0, 0], ["Ba", "4i", 0.3578, 0, 0.3506], ["Ge", "4i", 0.083, 0, 0.3481], ["Ge", "4i", 0.3003, 0, 0.978], ["Si", "4i", 0.3428, 0, 0.7357]], "relaxed_in": "r²SCAN", "before_relaxation": {"source": "a calculated one from the Alexandria database", "space_group": "C2/m", "cell": {"a": 13.251, "b": 4.124, "c": 9.534, "beta": 98.57}, "sites": [["Ba", "2a", 0, 0, 0], ["Ba", "4i", 0.3531, 0, 0.3473], ["Ge", "4i", 0.079, 0, 0.3525], ["Ge", "4i", 0.301, 0, 0.9771], ["Si", "4i", 0.346, 0, 0.7333]]}}, "values": {"formation_energy_eV_per_atom": -0.52, "energy_above_hull_meV_per_atom": 52, "cohesive_energy_eV_per_atom": 3.96, "band_gap_eV": 0.0, "states_at_fermi_level_per_eV_per_atom": 0.37, "unenhanced_sommerfeld_coefficient_mJ_per_K2_per_mol_of_atoms": 0.87, "density_g_per_cm3": 4.97, "volume_Å3_per_atom": 28.15, "magnetic_order": "none", "dimensions_of_bonding": 3, "is_polar": false, "nearest_neighbours_Å": {"Ge–Si": 2.44, "Ba–Ge": 3.31, "Ba–Si": 3.34}, "neighbours": {"Ba1": "6 Ge (4 at 3.31 and 2 at 3.33 Å), 4 Si at 3.63 Å and 2 Ba at 4.06 Å [2 more Ge at 4.01 Å]", "Ba2": "3 Si (2 at 3.34 and 1 at 3.71 Å), 8 Ge at 3.51 to 4.04 Å and 2 Ba at 4.06 Å [1 more Si at 4.17 Å]", "Ge1": "2 Si at 2.44 Å (113° apart) and 6 Ba at 3.33 to 3.63 Å", "Ge2": "1 Si at 2.46 Å, 2 Ge at 2.50 Å and 3 Ba (2 at 3.31 and 1 at 3.52 Å) [3 more Ba at 4.01 to 4.04 Å]", "Si": "3 Ge (2 at 2.44 and 1 at 2.46 Å) and 5 Ba (2 at 3.34, 2 at 3.63 and 1 at 3.71 Å) [1 more Ba at 4.17 Å]"}, "lowest_mixture_of_other_formulas": [{"formula": "BaGe2", "space_group": "Pnma", "share_of_atoms": 0.667, "formation_energy_eV_per_atom": -0.631, "structure_is_from": "the Materials Project"}, {"formula": "BaSi2", "space_group": "Pnma", "share_of_atoms": 0.333, "formation_energy_eV_per_atom": -0.456, "structure_is_from": "the Materials Project"}], "energy_above_that_mixture_meV_per_atom": 52}, "notes_on_the_results": {"notes": ["No moments survive from a start with parallel spins."]}, "run_times": {"relaxation_and_ground_state": ["The learned potential PET-MAD, first guess at the structure, which DFT may not use (9 atoms): 13 s on 4 vCPUs (Intel Xeon).", "r²SCAN single point, 2 runs (9 atoms): 12 s (144 k-points, light settings) and 22 s (48 k-points, spin-polarised) on 4 vCPUs (AMD EPYC).", "r²SCAN single point, 2 runs (9 atoms): 7 s (144 k-points, spin-polarised, light settings) and 12 s (384 k-points) on 16 vCPUs (AMD EPYC).", "r²SCAN relaxation (9 atoms, 162 k-points, 8 steps): 14 s on 16 vCPUs (AMD EPYC).", "r²SCAN single point with band energies (9 atoms, 180 k-points, bands at 277 k-points): 13 s on 16 vCPUs (AMD EPYC).", "Together these used 15 vCPU-minutes."]}}